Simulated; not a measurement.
{"formula": "CdTe", "space_group": "F-43m", "property": "a dopant's or impurity's charge states, levels and formation energy", "of": {"defect": "interstitial N"}, "series": ["Guests between the atoms in CdTe (F-43m)", "N between the atoms in different crystals"], "results": {"r²SCAN+rVV10": {"method": {"name": "r²SCAN+rVV10 supercell at one k-point, searched from several starting structures in PBEsol, corrected for its size, and set against HSE06's band edges, with the energies of the states that are stable or nearly so from a larger supercell of 128 atoms", "program": "VASP 6.6.1 for the supercells and the alignment of the band edges, and our DFT code for the host's permittivities, gap in HSE06 and competing phases, with our own scripts for the search, the relaxations and the size correction", "known_error": "As it's run here, against 10 measured levels of interstitials (all in Si or Ge), this method was 0.08 eV off on average, or 7% of the gap (18% at worst), where guessing mid-gap is 27% off. Any that it didn't find in the gap (2) count as at its edge. That passed our mark. The tests of the method as it's run here weren't blind: the calculation, and our rules for which values count, were refined after results on those cases had been seen, though nothing was fitted to them. Formation energies were checked only for 8 interstitial 3d metals in Si, and were 0.43 eV (16%) from measured ones on average, and mostly too low.", "formation_energies": "They are VASP's, all raised by 0.09 eV, which is our DFT code's difference from it on single points at a charge of 0, each with its own elements. That is because VASP's PAW files here are lighter."}, "values": {"host_band_gap_in_HSE06_eV": 1.57, "stable_charges": [1, 0, -1], "transition_levels": [{"charges": "+1/0", "above_valence_band_eV": 0.54, "below_conduction_band_eV": 1.03}, {"charges": "0/-1", "above_valence_band_eV": 1.26, "below_conduction_band_eV": 0.32}], "formation_energy_with_fermi_level_at_valence_band_top_eV": {"+3": 4.86, "+2": 4.35, "+1": 4.07, "0": 4.61, "-1": 5.87, "-2": 8.31}, "formation_energy_with_fermi_level_in_mid_gap_eV": 4.61, "growth_for_these_energies": {"favours_the_defect": "most", "chemical_potentials_from_elements_at_0_K_eV": {"N": -1.03}, "in_equilibrium_with": ["N₂ gas at 1000 K and 1 bar"]}, "unpaired_electrons": {"+1": 2, "0": 1, "-1": 0}}, "bader_charges": {"method": "Bader's partition of r²SCAN+rVV10's density in our DFT code, on VASP's structures and spins, in units of e. They are usually much smaller than formal charges.", "by_the_cell's_charge": {"+1": {"guest": -1.03, "nearest_neighbours": [{"element": "Cd", "count": 2, "mean_charge": 0.75, "in_the_perfect_crystal": 0.61}, {"element": "Te", "count": 1, "mean_charge": 0.42, "in_the_perfect_crystal": -0.61}]}, "0": {"guest": -1.09, "nearest_neighbours": [{"element": "Cd", "count": 2, "mean_charge": 0.77, "in_the_perfect_crystal": 0.61}, {"element": "Te", "count": 1, "mean_charge": 0.15, "in_the_perfect_crystal": -0.61}]}, "−1": {"guest": -1.32, "nearest_neighbours": [{"element": "Cd", "count": 3, "mean_charge": 0.73, "in_the_perfect_crystal": 0.61}, {"element": "Te", "count": 1, "mean_charge": 0.13, "in_the_perfect_crystal": -0.61}]}}}, "second_code": {"method": "Our DFT code repeated the stable states in r²SCAN+rVV10 as single points on VASP's structures and spins, with its own PAW files and its own energies of the elements. It then searched each for a lower electronic state, with the spin free and the atoms held. The structures, the band edges, any change in a larger supercell and any hydrogen-like estimate are taken from the first calculation, so those aren't checked.", "levels_above_valence_band": {"(+1/0)": {"VASP_eV": 0.54, "dft_eV": 0.53, "difference_as_percent_of_the_gap": -0.6}, "(0/−1)": {"VASP_eV": 1.26, "dft_eV": 1.26, "difference_as_percent_of_the_gap": -0.1}}, "formation_energy_from_the_elements_in_mid_gap": {"VASP_eV": 3.49, "dft_eV": 3.58, "difference_as_percent": 2.6}, "search_by_charge": {"+1": "It found no state more than 0.05 eV lower.", "0": "It found no state more than 0.05 eV lower.", "−1": "It found no state more than 0.05 eV lower."}}, "g0w0": {"method": "Our DFT code ran G₀W₀ from r²SCAN, without spin–orbit coupling, on the host's own cell, with a k-mesh of 4×4×4, and on the defect's closed shells, with the supercell's 54 sites and one k-point. A closed shell's quasiparticle gives the level with the atoms held, and our own code corrects that for the cell's size, taking its charge as a point. VASP's energy of the relaxation that follows is added where an electron leaves, and subtracted where one arrives. A level that takes several electrons at once is the mean of its steps. These levels weren't converged in the cell's size or checked against measurements, and a d or f level can depend strongly on the functional from which G₀W₀ starts.", "host's_gap_eV": 1.75, "levels": {"(0/−1)": {"r²SCAN+rVV10's_level_as_percent_of_HSE06's_gap": 80, "G₀W₀'s_level_above_its_valence_band_eV": 1.41, "as_percent_of_its_gap": 80, "steps": [{"from_charge": -1, "to_charge": 0, "G₀W₀'s_level_with_the_atoms_held_eV": 0.46, "r²SCAN+rVV10's_relaxation_energy_eV": 0.78, "change_in_a_larger_supercell_eV": 0.17}]}}}}, "HSE06": {"method": {"name": "HSE06 supercell at one k-point, with the atoms relaxed from where r²SCAN+rVV10 left them after a search in PBEsol, and corrected for its size, with r²SCAN+rVV10's changes of energy in a larger supercell of 128 atoms", "program": "Our DFT code, after the semilocal runs in VASP 6.6.1, with our own scripts for the search, the relaxations and the size correction", "known_error": "As it's run here, against 9 measured levels of interstitials (all in Si or Ge), this method was 0.13 eV off on average, or 12% of the gap (28% at worst), where guessing mid-gap is 26% off. Any that it didn't find in the gap (2) count as at its edge. That missed our pass mark, since it lacked over a fifth of the levels. It gave no value for 1 more. The tests of the method as it's run here weren't blind: the calculation, and our rules for which values count, were refined after results on those cases had been seen, though nothing was fitted to them."}, "values": {"host_band_gap_eV": 1.57, "stable_charges": [1, 0, -1], "transition_levels": [{"charges": "+1/0", "above_valence_band_eV": 0.47, "below_conduction_band_eV": 1.1}, {"charges": "0/-1", "above_valence_band_eV": 1.47, "below_conduction_band_eV": 0.1}]}}, "DD-RSH-CAM": {"method": {"name": "DD-RSH-CAM supercell at one k-point, with the atoms relaxed from where r²SCAN+rVV10 left them after a search in PBEsol, and corrected for its size, with r²SCAN+rVV10's changes of energy in a larger supercell of 128 atoms", "program": "Our DFT code, after the semilocal runs in VASP 6.6.1, with our own scripts for the search, the relaxations and the size correction", "known_error": "As it's run here, against 9 measured levels of interstitials (all in Si or Ge), this method was 0.23 eV off on average, or 20% of the gap (54% at worst), and mostly too high, where guessing mid-gap is 26% off. Any that it didn't find in the gap (2) count as at its edge. That missed our pass mark, since it lacked over a fifth of the levels. It gave no value for 1 more. The tests of the method as it's run here weren't blind: the calculation, and our rules for which values count, were refined after results on those cases had been seen, though nothing was fitted to them."}, "values": {"host_band_gap_eV": 1.96, "stable_charges": [1, 0, -1], "transition_levels": [{"charges": "+1/0", "above_valence_band_eV": 0.67, "below_conduction_band_eV": 1.3}, {"charges": "0/-1", "above_valence_band_eV": 1.75, "below_conduction_band_eV": 0.21}], "capture_of_a_carrier": {"charge_before": 1, "captures": "electron", "zero_phonon_line_eV": 1.3, "relaxation_energy_eV": 0.43, "mean_phonon_energy_meV": 49, "huang_rhys_factor": null, "classical_barrier_to_nonradiative_capture_eV": 0.44, "emission_peak_if_radiative_eV": 0.87, "emission_width_at_300_K_eV": 0.4}}}}, "formation_energy_from_the_elements_in_mid_gap": {"about": "The guest comes from its element at 0 K, and any atom that it replaces returns to its own, so no compound limits their chemical potentials. The Fermi level is in the middle of HSE06's gap, and each method has its own lowest charge there. The elements have r²SCAN's structures and magnetic orders in each method, but for weak moments and moves worth under 0.05 eV, and any change that r²SCAN found in a larger supercell is added in each. Unless it's noted otherwise, the r²SCAN and rev-vdW-DF2 values are VASP's, shifted by our DFT code's difference from it on single points in r²SCAN. The HSE06 value comes from the same code and supercells as its levels, with no dispersion forces. The rev-vdW-DF2 value comes from single points in VASP on r²SCAN's structures and spins, at each charge within 0.5 eV of the lowest in r²SCAN. HSE06's and rev-vdW-DF2's formation energies haven't been checked against measurements.", "r²SCAN+rVV10": {"program": "VASP, shifted towards our DFT code", "charge": 0, "energy_eV": 3.58}, "HSE06": {"program": "our DFT code", "charge": 0, "energy_eV": 4.02, "by_charge_with_fermi_level_at_valence_band_top_eV": {"+1": 3.54, "0": 4.02, "−1": 5.49}}, "rev-vdW-DF2": {"program": "VASP, shifted towards our DFT code", "charge": 0, "energy_eV": 3.52}, "agreement": {"on_the_sign": "they agree", "spread_eV": 0.5, "spread_as_percent_of_the_mean_size": 13}}, "explaining_quantities": {"about": "These are for the first supercell, and the charges that came out stable, except those whose energy is only an estimate. Each functional relaxes from the last one's structure, and stops once it's predicted to gain under 8 meV more (16 in r²SCAN, after its first step), so distances may be a few hundredths of an Å off its own minimum, or still the last one's. One k-point can split bonds that should be equal, by as much as 6% for a soft centre in a narrow gap, and so a splitting of that size doesn't show a real distortion. A guest's move off its site may be false too. Orbitals are Kohn–Sham ones at the supercell's one k-point, which misses the band edges, and count from that functional's own valence-band top with no correction for the cell's charge, so they aren't transition levels. The nearest atoms needn't all be bonded.", "host_band_edges_on_r²SCAN+rVV10's_structure_with_the_mean_potentials_aligned": {"r²SCAN+rVV10": {"valence_band_top_eV": 0.0, "conduction_band_bottom_eV": 1.18}, "HSE06": {"valence_band_top_eV": -0.25, "conduction_band_bottom_eV": 1.32}}, "host_static_permittivity_in_r²SCAN_principal_values": [10.4, 10.4, 10.4], "r²SCAN+rVV10": {"moments_and_shares": "within VASP's atomic spheres", "by_charge": {"+1": {"nearest_atoms_Å": {"Te": [1.95, 3.89], "Cd": [2.26, 2.3]}, "largest_move_of_a_host_atom_Å": 0.95, "the_cell's_moment_μB": 2, "moment_on_the_guest_μB": 0.67, "highest_filled_orbital": {"eV": -0.13, "percent_on_the_guest": 0}, "lowest_empty_orbital": {"eV": 0.47, "percent_on_the_guest": 24}}, "0": {"nearest_atoms_Å": {"Te": [2.01], "Cd": [2.17, 2.21, 3.79]}, "largest_move_of_a_host_atom_Å": 1.13, "the_cell's_moment_μB": 1, "moment_on_the_guest_μB": 0.51, "highest_filled_orbital": {"eV": 0.25, "percent_on_the_guest": 19}, "lowest_empty_orbital": {"eV": 1.24, "percent_on_the_guest": 57}}, "-1": {"nearest_atoms_Å": {"Te": [2.03], "Cd": [2.21, 2.31, 2.35]}, "largest_move_of_a_host_atom_Å": 1.42, "the_cell's_moment_μB": 0, "highest_filled_orbital": {"eV": 0.1, "percent_on_the_guest": 33}, "lowest_empty_orbital": {"eV": 2.1, "percent_on_the_guest": 1}}}}, "HSE06": {"moments_and_shares": "Hirshfeld's and Voronoi's, in our DFT code", "by_charge": {"+1": {"nearest_atoms_Å": {"Te": [1.94, 3.91], "Cd": [2.26, 2.31]}, "largest_move_of_a_host_atom_Å": 0.95, "the_cell's_moment_μB": 2, "moment_on_the_guest_μB": 0.86, "highest_filled_orbital": {"eV": -0.17, "percent_on_the_guest": 0}, "lowest_empty_orbital": {"eV": 0.91, "percent_on_the_guest": 20}}, "0": {"nearest_atoms_Å": {"Te": [2.01], "Cd": [2.18, 2.21, 3.78]}, "largest_move_of_a_host_atom_Å": 1.15, "the_cell's_moment_μB": 1, "moment_on_the_guest_μB": 0.68, "highest_filled_orbital": {"eV": 0.16, "percent_on_the_guest": 14}, "lowest_empty_orbital": {"eV": 1.8, "percent_on_the_guest": 57}}, "-1": {"nearest_atoms_Å": {"Te": [2.02], "Cd": [2.2, 2.3, 2.35]}, "largest_move_of_a_host_atom_Å": 1.41, "the_cell's_moment_μB": 0, "highest_filled_orbital": {"eV": 0.02, "percent_on_the_guest": 24}, "lowest_empty_orbital": {"eV": 2.55, "percent_on_the_guest": 1}}}}, "DD-RSH-CAM": {"moments_and_shares": "Hirshfeld's and Voronoi's, in our DFT code", "by_charge": {"+1": {"nearest_atoms_Å": {"Te": [1.92, 3.9], "Cd": [2.28, 2.35]}, "largest_move_of_a_host_atom_Å": 0.91, "the_cell's_moment_μB": 2, "moment_on_the_guest_μB": 0.99, "highest_filled_orbital": {"eV": -0.17, "percent_on_the_guest": 0}, "lowest_empty_orbital": {"eV": 1.35, "percent_on_the_guest": 21}}, "0": {"nearest_atoms_Å": {"Te": [2.01], "Cd": [2.18, 2.21, 3.78]}, "largest_move_of_a_host_atom_Å": 1.14, "the_cell's_moment_μB": 1, "moment_on_the_guest_μB": 0.77, "highest_filled_orbital": {"eV": 0.2, "percent_on_the_guest": 13}, "lowest_empty_orbital": {"eV": 2.49, "percent_on_the_guest": 57}}, "-1": {"nearest_atoms_Å": {"Te": [2.01], "Cd": [2.2, 2.3, 2.34]}, "largest_move_of_a_host_atom_Å": 1.41, "the_cell's_moment_μB": 0, "highest_filled_orbital": {"eV": 0.01, "percent_on_the_guest": 21}, "lowest_empty_orbital": {"eV": 2.93, "percent_on_the_guest": 1}}}}}, "structure": {"host": {"relaxed_in": "r²SCAN+rVV10", "relaxed_by": "our DFT code", "cell": {"a": 6.517}, "sites": [["Cd", "4a", 0, 0, 0], ["Te", "4c", 0.25, 0.25, 0.25]], "starting_structure": "a measured one from the Crystallography Open Database"}, "defect_in_r²SCAN+rVV10": {"supercell_vectors_Å": [[9.775, 0.0, -9.775], [0.0, 9.775, -9.775], [9.775, 9.775, 0.0]], "the_16_nearest_atoms_from_the_guest_by_charge_Å": {"+1": [["Te", 1.89, -0.27, -0.42], ["Cd", -0.67, 1.53, 1.51], ["Cd", -0.91, -1.46, -1.52], ["Te", -2.21, -0.06, 3.2], ["Te", -2.17, 3.26, -0.1], ["Te", -2.28, -3.27, 0.06], ["Cd", 3.03, -1.84, 1.84], ["Te", -2.26, 0.13, -3.35], ["Cd", 3.05, 1.99, -1.98], ["Te", 0.93, -3.1, -3.16], ["Te", 0.98, 3.19, 3.13], ["Cd", -3.96, -1.63, 1.65], ["Cd", -3.91, 1.74, -1.69], ["Te", 1.05, -3.22, 3.22], ["Te", 1.05, 3.33, -3.33], ["Cd", -0.55, -4.86, 1.59]], "0": [["Te", 1.92, 0.54, 0.26], ["Cd", -0.59, -1.43, -1.52], ["Cd", -1.0, 1.45, 1.33], ["Cd", 2.99, -1.78, 1.52], ["Te", -2.23, -3.24, -0.1], ["Te", -2.36, -0.12, 3.16], ["Te", -2.17, 0.04, -3.35], ["Cd", 2.98, 1.72, -2.08], ["Te", -2.3, 3.29, -0.27], ["Te", 0.81, 3.12, 3.0], ["Te", 1.08, -3.23, 3.01], ["Cd", -3.98, -1.72, 1.5], ["Te", 0.96, -3.13, -3.27], ["Cd", -3.94, 1.65, -1.87], ["Te", 1.09, 3.24, -3.47], ["Cd", -0.56, -1.65, 4.69]], "-1": [["Te", 0.69, -1.8, -0.63], ["Cd", -1.51, -0.19, 1.6], ["Cd", 1.48, 1.56, 0.84], ["Cd", -0.82, 1.66, -1.45], ["Te", -3.26, 1.22, -0.15], ["Cd", 2.55, -0.58, -2.4], ["Te", 0.29, 1.17, 3.35], ["Te", 0.61, 0.99, -3.75], ["Te", 3.88, 0.98, -0.46], ["Te", 0.4, 4.02, -0.27], ["Cd", -1.23, -3.51, -1.87], ["Cd", 1.95, -3.46, 1.32], ["Te", -2.78, -2.29, 2.92], ["Te", -2.9, -1.99, -3.54], ["Cd", -4.65, -0.5, -1.86], ["Te", 3.66, -1.99, 3.01]]}}}, "notes": {"on all the methods": ["Charges from +3 to −3 were calculated, in a supercell of 54 atoms whose images lie 13.8 Å apart. There, at one mean-value k-point, away from Γ, VASP relaxed 166 defect structures with PBEsol, and then, with r²SCAN+rVV10, the best at each charge that the defect held. A relaxation stops, often at its first step in the second functional, once it is predicted to gain under 4 meV more in the first or 8 meV in the second (16 after its first step), and that gain is counted. One that runs out of steps may have up to 50 meV left. The size correction (after Kumagai and Oba) uses a static permittivity of 10.4. Of the structures in PBEsol, 96 began from random places, at charges of +2, +1, 0 and −1, and 19 of these came to no usable end. An earlier best structure at each such charge was also relaxed further in PBEsol, towards a tolerance of 0.2 meV. Where PBEsol left other forms near the best there, the lowest few were relaxed in r²SCAN+rVV10 too. Last, twelve in PBEsol began from the best structure of a nearby charge. That stage, with its finds carried to nearby charges, lowered the first supercell's own state by 0.05 eV at +1 and 0.34 eV at −1. Since the first supercell's size can decide between close structures, two more of them, at a charge of −1, were relaxed in r²SCAN+rVV10 in a larger one too. No clearly lower state came of that.", "Only its likeliest places and some random ones were calculated, so a lower one may have been missed.", "A guest that takes a host atom's site, and leaves that atom between the others, can count as this defect too, but the search often misses such forms. The values aren't compared with those of the two as separate defects, which may cost less.", "Only the nearest neighbours are listed, so longer bonds may be left out.", "Every value leaves out spin–orbit coupling, which in r²SCAN+rVV10 narrows the host's gap by 0.26 eV (22%).", "The host was relaxed with its symmetry kept. On a coarser k-mesh that both codes took, VASP's gap with the supercell's PAW files differs from our DFT code's in HSE06 by −0.092 eV (−5.8%), and in DD-RSH-CAM by −0.060 eV (−3.1%). The conduction-band bottom is set by our DFT code's gap, so depths below it from VASP's cells would change by as much against VASP's own.", "DD-RSH-CAM's share of exact exchange comes from the electronic permittivity in r²SCAN, and wasn't made self-consistent. Fitted to the screening in the random-phase approximation on r²SCAN's bands, its inverse range is 1.14 Å⁻¹.", "The search can still miss a lower structure. In 91 settled defects of a random sample, twelve further random starting structures at each charge that they held lowered the least energy at some Fermi level by over 0.1 eV in 11, in r²SCAN's first supercell. The median of those falls was 0.4 eV (17% of the gap), and the largest 1.9 eV. Counting unstable charges too, 27 of 424 states fell by over 0.1 eV. This record's search had one more round than was tested there, and how often that still misses a structure wasn't measured.", "At a charge of +1 and −1, the search's last stage replaced its earlier state, for a gain of under 0.5 eV. That earlier state could still be the lower in a larger supercell or a hybrid.", "These energies rest on one k-point, even in the larger supercell. ", "To scale any error here, 0.1 eV is 6.3% of this crystal's gap in HSE06. The tests and other runs of ours that the methods' notes cite mostly used earlier builds of the programs."], "on r²SCAN+rVV10": ["Aligned by the mean electrostatic potential, HSE06's valence-band top lies 0.25 eV below r²SCAN+rVV10's, and its conduction-band bottom 0.15 eV above r²SCAN+rVV10's, whose gap is 1.18 eV with the supercell's settings. Unless it is said below, a deep level stays put while those edges move, so its depth changes by that edge's shift.", "With r²SCAN+rVV10, VASP also relaxed the states that are stable or nearly so in a larger supercell, of 128 atoms whose images lie 18.4 Å apart, and corrected them likewise. That changed their energies by +0.07 eV at +2, 0.00 eV at +1, −0.02 eV at 0 and +0.15 eV at −1. Relaxations with four k-points were also run there, but one of them didn't finish, moved the far atoms too or let a carrier into a band, so these energies are the one k-point's. The results include those changes, while the structures and the relaxation that follows a capture are the first cell's. Any other charge takes the change of the nearest one that was repeated. Counting from the valence-band top, the first cell alone gave (+1/0) at 0.56 eV; (0/−1) at 1.09 eV. A still larger cell might move (0/−1) by up to as much again, either way.", "At a charge of −1, it has 1 Te at 2.03 Å and 3 Cd at 2.21 to 2.35 Å, and 2 Cd atoms have moved 1.2 to 1.4 Å towards it. At a charge of 0, with one unpaired electron and 75% of the atoms' spin on one N, it has 1 Te at 2.01 Å and 2 Cd at 2.17 to 2.21 Å, and one Te atom has moved 1.1 Å away from it. At a charge of +1, with two unpaired electrons and 78% of the atoms' spin on one N and one Te, it has 1 Te at 1.95 Å and 2 Cd at 2.26 to 2.30 Å, and one Te atom has moved 1.0 Å away from it.", "At a charge of +3 it or the atoms near it can rearrange, but the best such structure that was found misses being stable by 0.79 eV where it comes nearest: it has 1 Te at 1.91 Å and 2 Cd at 2.22 Å, and one Te atom has moved 1.4 Å away from it, and two Te have formed a bond of 2.81 Å.", "The atoms then move, by 6.2 amu^½ Å in mass-weighted distance, and give 0.29 eV to phonons, so the emission peaks at 0.74 eV. Of that relaxation, 0.07 eV is the correction for the cell's size, mostly for the ions' polarisation beyond it. The motion and its forces are only those within the cell. By the forces that set off that motion, the phonons' mean energy is 44 meV. That makes the band 0.27 eV wide at half its height in the cold, and 0.32 eV at 300 K. The two states' parabolas cross 0.47 eV up, which is the classical barrier to capture without light. Any error in HSE06's gap passes into these energies. Stiff modes rule the phonons' mean energy, and far softer ones the atoms' motion, so that Huang–Rhys factor can't be trusted. In our tests of an earlier version of this method in GaN, emission peaks were 0.15 to 0.9 eV too low, or 4 to 26% of its gap. This capture's relaxation rests on one k-point in the first supercell, and has no usable check on more. ", "With the Fermi level at the valence-band top, the formation energy is 10.51 eV at a charge of −3. By these runs that charge is never stable, and in a larger cell the defect may not keep it.", "N₂ is taken as no richer than at 1000 K and 1 bar, and all else is at 0 K.", "The chemical potentials rest on energies at 0 K in r²SCAN+rVV10, by our DFT code, of the elements, the host and any competing phases, each relaxed within its symmetry and searched for lower magnetic states in small cells. Those phases were picked from lists of known and predicted crystals by earlier calculations and learned potentials' estimates, so one may have been missed. Unmeasured cells that seem to be only the host with a little of the guest weren't counted."], "on HSE06": ["Our DFT code then relaxed the perfect cell and eight of the defect's structures in HSE06, on the same lattice but without dispersion forces. The perfect cell's atoms hardly moved. The valence-band top is the perfect cell's highest level, moved by HSE06's step from its k-point to the true top, and the gap of 1.6 eV is HSE06's by our DFT code.", "At each structure's end our DFT code searched for a lower electronic state, with the net spin free. The atoms were held in that search, so it can miss a state that is lower only once they have moved. For the states that count it found none more than 0.03 eV lower.", "With r²SCAN+rVV10, VASP also relaxed the states that are stable or nearly so in a larger supercell, of 128 atoms whose images lie 18.4 Å apart, and corrected them likewise. That changed their energies by +0.07 eV at +2, 0.00 eV at +1, −0.02 eV at 0 and +0.15 eV at −1. Relaxations with four k-points were also run there, but one of them didn't finish, moved the far atoms too or let a carrier into a band, so these energies are the one k-point's. HSE06 wasn't run in that cell, and its energies at those charges are given the same changes. A still larger cell might move a level by up to as much again, either way. Any other charge takes the change of the nearest one that was repeated.", "As the Fermi level rises through the gap, the defect's charge goes from +1 to 0, then −1. (+1/0) lies 0.47 eV above the valence-band top and 1.10 eV below the conduction-band bottom. (0/−1) lies 1.47 eV above the valence-band top and 0.10 eV below the conduction-band bottom.", "Counting from the valence-band top, the study from r²SCAN+rVV10's energies, in the same gap, has (+1/0) at 0.54 eV; (0/−1) at 1.26 eV.", "At a charge of −1, it has 1 Te at 2.02 Å and 3 Cd at 2.20 to 2.35 Å, and 2 Cd atoms have moved 1.3 to 1.4 Å towards it. At a charge of 0, with one unpaired electron and 68% of the atoms' spin on one N, it has 1 Te at 2.01 Å and 2 Cd at 2.18 to 2.21 Å, and one Te atom has moved 1.1 Å away from it. At a charge of +1, with two unpaired electrons and 77% of the atoms' spin on one N and one Te, it has 1 Te at 1.94 Å and 2 Cd at 2.26 to 2.31 Å, and one Te atom has moved 1.0 Å away from it.", "The defect's own relaxation in HSE06 gained 0.07 eV at +3, 0.02 eV at +2, 0.02 eV at +1, 0.01 eV at 0, 0.02 eV at −1, 0.01 eV at −2 and 0.02 eV at −3.", "At a charge of +1 the defect can capture an electron from the conduction-band bottom, which frees 1.10 eV. The atoms then move, by 6.2 amu^½ Å in mass-weighted distance, and give 0.34 eV to phonons, so the emission peaks at 0.77 eV. Of that relaxation, 0.07 eV is the correction for the cell's size, mostly for the ions' polarisation beyond it. The motion and its forces are only those within the cell. By the forces that set off that motion, the phonons' mean energy is 43 meV. That makes the band 0.28 eV wide at half its height in the cold, and 0.34 eV at 300 K. The two states' parabolas cross 0.44 eV up, which is the classical barrier to capture without light. Any error in HSE06's gap passes into these energies. Stiff modes rule the phonons' mean energy, and far softer ones the atoms' motion, so that Huang–Rhys factor can't be trusted. This hybrid's light, as it's calculated here, wasn't checked against measurement. This capture's relaxation rests on one k-point in the first supercell, and has no usable check on more. ", "The level (0/−1) lies so near the conduction-band bottom that the charge −1 may not be stable.", "The search can miss holes that are trapped on separate anions, and the hybrid was given a further start for them only where its notes say so, on one choice of atoms. So a state with several holes may lie lower than any here, by some tenths of an eV or more, which would move or add levels on the valence band's side."], "on DD-RSH-CAM": ["Our DFT code then relaxed the perfect cell and eight of the defect's structures in DD-RSH-CAM, on the same lattice but without dispersion forces. The perfect cell's atoms hardly moved. The valence-band top is the perfect cell's highest level, moved by DD-RSH-CAM's step from its k-point to the true top, and the gap of 2.0 eV is DD-RSH-CAM's by our DFT code. DD-RSH-CAM's share of exact exchange falls from 100% at short range to 13% at long range, which is the inverse of the crystal's electronic permittivity, and is half way between at 0.4 Å.", "At each structure's end our DFT code searched for a lower electronic state, with the net spin free. The atoms were held in that search, so it can miss a state that is lower only once they have moved. At a charge of +3 the state that counts is that search's, with opposed moments and no net spin, and lies 0.06 eV below the state with no net spin from which the search began, which is part of its gain on relaxing.", "With r²SCAN+rVV10, VASP also relaxed the states that are stable or nearly so in a larger supercell, of 128 atoms whose images lie 18.4 Å apart, and corrected them likewise. That changed their energies by +0.07 eV at +2, 0.00 eV at +1, −0.02 eV at 0 and +0.15 eV at −1. Relaxations with four k-points were also run there, but one of them didn't finish, moved the far atoms too or let a carrier into a band, so these energies are the one k-point's. DD-RSH-CAM wasn't run in that cell, and its energies at those charges are given the same changes. A still larger cell might move a level by up to as much again, either way. Any other charge takes the change of the nearest one that was repeated.", "As the Fermi level rises through the gap, the defect's charge goes from +1 to 0, then −1. (+1/0) lies 0.67 eV above the valence-band top and 1.30 eV below the conduction-band bottom. (0/−1) lies 1.75 eV above the valence-band top and 0.21 eV below the conduction-band bottom.", "Counting from the valence-band top, the study from r²SCAN+rVV10's energies, in HSE06's gap of 1.6 eV, has (+1/0) at 0.54 eV; (0/−1) at 1.26 eV.", "At a charge of −1, it has 1 Te at 2.01 Å and 3 Cd at 2.20 to 2.34 Å, and 2 Cd atoms have moved 1.3 to 1.4 Å towards it. At a charge of 0, with one unpaired electron and 76% of the atoms' spin on one N, it has 1 Te at 2.01 Å and 2 Cd at 2.18 to 2.21 Å, and one Te atom has moved 1.1 Å away from it. At a charge of +1, with two unpaired electrons and 81% of the atoms' spin on one N and one Te, it has 1 Te at 1.92 Å and 2 Cd at 2.28 to 2.35 Å, and one Te atom has moved 0.9 Å away from it.", "At a charge of +3 it can rearrange, but the best such structure that was found misses being stable by 0.66 eV where it comes nearest: it has 1 Te at 1.88 Å and 2 Cd at 2.24 Å, and one Te atom has moved 1.4 Å away from it, and two Te have formed a bond of 2.75 Å.", "The defect's own relaxation in DD-RSH-CAM gained 0.15 eV at +3, 0.02 eV at +2, 0.03 eV at +1, 0.01 eV at 0, 0.02 eV at −1, 0.02 eV at −2 and 0.02 eV at −3.", "At a charge of +1 the defect can capture an electron from the conduction-band bottom, which frees 1.30 eV. The atoms then move, by 7.0 amu^½ Å in mass-weighted distance, and give 0.43 eV to phonons, so the emission peaks at 0.87 eV. Of that relaxation, 0.07 eV is the correction for the cell's size, mostly for the ions' polarisation beyond it. The motion and its forces are only those within the cell. By the forces that set off that motion, the phonons' mean energy is 49 meV. That makes the band 0.34 eV wide at half its height in the cold, and 0.40 eV at 300 K. The two states' parabolas cross 0.44 eV up, which is the classical barrier to capture without light. Any error in DD-RSH-CAM's gap passes into these energies. Stiff modes rule the phonons' mean energy, and far softer ones the atoms' motion, so that Huang–Rhys factor can't be trusted. This hybrid's light, as it's calculated here, wasn't checked against measurement. This capture's relaxation rests on one k-point in the first supercell, and has no usable check on more. ", "The search can miss holes that are trapped on separate anions, and the hybrid was given a further start for them only where its notes say so, on one choice of atoms. So a state with several holes may lie lower than any here, by some tenths of an eV or more, which would move or add levels on the valence band's side."]}, "run_times": ["HSE06 single point, with a search for lower states, in our DFT code, 2 runs (54 to 55 atoms): 643 to 1,330 s each on 8 vCPUs (AMD EPYC).", "HSE06 relaxation, with a search for lower states, in our DFT code, 10 runs (54 to 55 atoms): 386 to 2,422 s each on 8 vCPUs (AMD EPYC, Intel Xeon).", "HSE06 band edges of the host in our DFT code (2 atoms): 9 s on 16 vCPUs (Intel Xeon).", "DD-RSH-CAM single point, with a search for lower states, in our DFT code, 2 runs (54 to 55 atoms): 1,080 to 1,721 s each on 8 vCPUs (AMD EPYC).", "DD-RSH-CAM relaxation, with a search for lower states, in our DFT code, 10 runs (54 to 55 atoms): 522 to 5,113 s each on 8 vCPUs (AMD EPYC, Intel Xeon).", "DD-RSH-CAM band edges of the host in our DFT code (2 atoms): 11 s on 16 vCPUs (AMD EPYC).", "HSE06 single point of a reference in our DFT code (2 atoms): 8 s on 8 vCPUs (AMD EPYC).", "r²SCAN+rVV10 single point, with a search for lower states, in our DFT code, 4 runs (54 to 55 atoms): 84 to 190 s each on 8 vCPUs (AMD EPYC).", "r²SCAN+rVV10 single point of a reference in our DFT code (2 atoms): 3 s on 8 vCPUs (AMD EPYC).", "G₀W₀ of the host in our DFT code (2 atoms): 10 s on 16 vCPUs (AMD EPYC).", "G₀W₀ of a doped supercell in our DFT code (55 atoms): 146 s on 16 vCPUs (AMD EPYC)."]}